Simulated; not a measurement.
{"formula": "SrO2", "space_group": "C2/c", "property": "point defect", "of": {"defect": "F on O's site"}, "method": {"name": "HSE06 supercell at one k-point, with the atoms held where r²SCAN left them after a search in PBEsol, and corrected for its size", "program": "VASP 6.6.1, with our DFT code for the band gap and the permittivities, and pydefect 0.10.1 for the correction"}, "notes": ["Charges from +1 to −1 were calculated, in a supercell of 54 atoms whose images lie 9.8 Å apart. There, at one mean-value k-point, away from Γ, VASP relaxed ten defect structures with PBEsol, and then, with r²SCAN, the best at each charge that the defect held. A relaxation stops, often at its first step in the second functional, once it is predicted to gain under 4 meV more in the first or 8 meV in the second, and that gain is counted. One that runs out of steps may have up to 50 meV left. The size correction (after Kumagai and Oba) uses a static permittivity of 8.0 to 10.1 by axis.", "Only the nearest neighbours are listed, so longer bonds may be left out.", "The remaining notes are on the crystal's structure and ground state.", "The gap in r²SCAN is typically 20 to 30% too narrow, by our tests."], "caution": "Some of these results are doubtful; see the notes after them.", "structure": {"cell": {"a": 7.45, "b": 3.738, "c": 7.242, "beta": 119.56}, "sites": [["Sr", "4e", 0, 0.1773, 0.25], ["O", "8f", 0.171, 0.3242, 0.0245]], "relaxed_in": "r²SCAN", "starting_structure": "a calculated one from the Open Quantum Materials Database"}, "values": {"host_band_gap_eV": 5.18, "stable_charges": [1, 0, -1], "transition_levels": [{"charges": "+1/0", "above_valence_band_eV": 1.34, "below_conduction_band_eV": 3.84}, {"charges": "0/-1", "above_valence_band_eV": 1.72, "below_conduction_band_eV": 3.45}]}, "ground_state": {"method": "r²SCAN", "program": "our DFT code", "energy_above_hull_meV_per_atom": 0, "magnetic_order": "none"}, "notes_on_the_results": {"notes": ["VASP then ran HSE06 on three of the defect's structures and on the perfect cell, with the atoms held. Those are the states that were stable in r²SCAN or might become so, and the hybrid hasn't tested any other charge. The valence-band top is the perfect cell's highest level, moved by r²SCAN's step from its k-point to the true top, and the gap of 5.2 eV is HSE06's by our DFT code.", "As the Fermi level rises through the gap, the defect's charge goes from +1 to 0, then −1. (+1/0) lies 1.34 eV above the valence-band top and 3.84 eV below the conduction-band bottom. (0/−1) lies 1.72 eV above the valence-band top and 3.45 eV below the conduction-band bottom.", "Counting from the valence-band top, the study from r²SCAN's energies, in the same gap, has (+1/0) at 1.08 eV; (0/−1) at 1.73 eV.", "At a charge of +1, it has 4 Sr at 2.52 to 2.62 Å and 2 O at 2.84 to 2.92 Å, where O had 2 O at 1.49 to 2.73 Å and 4 Sr at 2.54 to 2.58 Å, and one O atom has moved 1.5 Å away from the defect's site. At a charge of 0, with one unpaired electron and 78% of the atoms' spin on one O, it has 2 O at 2.34 to 2.52 Å and 4 Sr at 2.43 to 2.61 Å, where O had 1 O at 1.49 Å and 4 Sr at 2.54 to 2.58 Å, and lies 0.3 Å off the site. At a charge of −1, it has 4 Sr at 2.33 to 2.61 Å and 3 O at 2.36 to 2.68 Å, where O had 1 O at 1.49 Å and 2 Sr at 2.57 Å, and lies 1.3 Å off the site.", "At a charge of +1, HSE06 leaves a force of 1.4 eV/Å, net of any in the perfect cell, on an atom, so that state might gain up to some tenths of an eV by relaxing.", "In the study in r²SCAN, the last hole at a charge of +1 is bound hardly more deeply, if at all, than one that traps itself in the perfect crystal, which gains 1.18 eV with its self-interaction avoided. So it may belong or pass to the host, and that charge may not be stable. HSE06 often makes so wide a gap too narrow, by a few tenths of an eV or, in the widest, by over 2 eV, so levels may lie further from one edge or both than is given, and one just inside the true gap may be missed."], "on_the_method": {"known_error": "Twenty donors' levels were 0.13 eV from measured ones on average, but the eight deeper than 0.1 eV were 0.3 off and the worst 1.2."}}, "run_times": {"this_property": ["Our DFT code, r²SCAN single point (6 atoms, 108 k-points): 5 s on 4 vCPUs (AMD EPYC).", "Our DFT code, HSE06 single point with band energies (6 atoms, 60 k-points, bands at 3 k-points): 16 s on 16 vCPUs (AMD EPYC).", "Our DFT code, r²SCAN single point with band energies (6 atoms, 240 k-points, bands at 4 k-points): 7 s on 4 vCPUs (AMD EPYC).", "Our DFT code, r²SCAN DFPT Γ-point phonons, permittivity and Born charges with their ground state (6 atoms, 108 k-points, further k-points of its own for the field's response): 12 s on 16 vCPUs (AMD EPYC).", "pydefect, finite-size charge corrections, 11 runs: 2 to 3 s each on 4 vCPUs (AMD EPYC), summing to 28 s.", "Its runs, timed or not, include those on the perfect crystal, and the semilocal search for the defect's structures."]}}